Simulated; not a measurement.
{"formula": "CaPtCl6", "space_group": "C2/c", "property": "spin–orbit splittings at the band edges", "method": {"name": "r²SCAN with spin–orbit coupling", "program": "dft", "known_error": "In our tests on 11 semiconductors with no atom heavier than tellurium, r²SCAN's split-off energies were typically 5% under the measured ones (in Carrier and Wei, arXiv:cond-mat/0403409), while its gaps are usually too narrow, and its spin splittings have had only one test against measurement (Sakano et al., arXiv:1205.3005)."}, "notes": ["The bands, and so the gap, were made self-consistent with spin–orbit coupling, with no atom moved.", "The crystal has an inversion, which with time reversal keeps every level twofold, so no band's spins are split.", "Coordinates of k are in the reciprocal axes of the conventional cell.", "The remaining notes are on the crystal's structure and ground state.", "In our tests on compounds of Rh, Ir, Pd, Pt or Au with oxygen or a halogen, the gap in r²SCAN+rVV10 was typically 30 to 50% narrower than HSE06's, which may itself be too wide."], "caution": "Some of these results are doubtful; see the notes after them.", "values": {"r²SCAN_gap_without_the_coupling_eV": 2.21, "r²SCAN_gap_with_the_coupling_eV": 2.2, "valence_top_at": "zone-boundary point k = (1, 0, 0)", "conduction_bottom_at": "zone-boundary point k = (1, 0, 0)", "valence_spin_splitting_meV": 0, "valence_spin_splitting_coefficient_α_eV_Å": 0, "conduction_spin_splitting_meV": 0, "conduction_spin_splitting_coefficient_α_eV_Å": 0}, "structure": {"cell": {"a": 10.211, "b": 7.514, "c": 9.985, "beta": 89.82}, "sites": [["Ca", "4e", 0, 0.0186, 0.25], ["Pt", "4c", 0.25, 0.25, 0], ["Cl", "8f", 0.0566, 0.3331, 0.1057], ["Cl", "8f", 0.1565, 0.2927, 0.7909], ["Cl", "8f", 0.1701, 0.0406, 0.4988]], "relaxed_in": "r²SCAN+rVV10", "starting_structure": "a calculated one from the Alexandria database"}, "ground_state": {"method": "r²SCAN+rVV10", "program": "dft", "energy_above_hull_meV_per_atom": 0, "magnetic_order": "none"}, "notes_on_the_results": {"notes": ["Without the coupling, the conduction edge at the zone-boundary point k = (1, 0, 0) has three levels within 231 meV. With it, the second pair of levels there lies 205 meV higher than the first, and the third 246 meV higher. The closest fit to one threefold level has a split-off energy of 53 meV. That doesn't count as a value, since unrelated levels can fit an energy so far under their spread by chance.", "Without the coupling, the valence edge isn't a threefold level that lies clear of the other bands, so it gets no split-off energy."]}, "run_times": {"this_property": ["r²SCAN single point (16 atoms, 30 k-points): 9 s on 4 vCPUs (Intel Xeon).", "r²SCAN single point (16 atoms, 96 k-points): 9 s on 16 vCPUs (Intel Xeon).", "r²SCAN single point with band energies (16 atoms, 30 k-points, bands at 78 k-points): 13 s on 16 vCPUs (Intel Xeon).", "r²SCAN single point with band energies, 2 runs (16 atoms, 30 k-points): 14 s (bands at 15 k-points) and 15 s (bands at 25 k-points) on 4 vCPUs (Intel Xeon).", "r²SCAN+SOC single point with band energies (16 atoms, 30 k-points, with a search for the band edges over many further k-points): 31 s on 16 vCPUs (Intel Xeon).", "Together these used 17 vCPU-minutes."]}}